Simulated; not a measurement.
{"formula": "CsSb(PO4)2", "space_group": "P-3", "property": "Bader charges", "method": {"name": "r²SCAN, with Bader's analysis of the density", "program": "our DFT code", "known_error": "In our tests on over 100 crystals, our DFT code's and VASP's mean charges of an element differed by 0.01 e in the median, and by about 0.3 e at most, in perchlorates, where our DFT code's match a calculation with all the electrons."}, "notes": ["Sites are numbered by element in the order of the structure's list, and are given only where an element's atoms differ by 0.05 e or more.", "A Bader charge is not an oxidation state: in a salt it's usually smaller, and in an alloy it also counts how the atoms share the space.", "Our own script averages the atoms' charges, and gives any maximum of the density on a bond between two like atoms of a non-metal or metalloid to those atoms.", "The values leave out spin–orbit coupling.", "The remaining notes are on the crystal's structure and ground state.", "The gap in r²SCAN is typically 20 to 30% too narrow, by our tests."], "values": {"mean_charges_e": {"Cs": 0.92, "Sb": 3.26, "P": 3.88, "O": -1.49}, "charges_of_unlike_sites_e": {"O1": -1.55, "O2": -1.48}, "mean_basin_volumes_Å3": {"Cs": 37.4, "Sb": 8.4, "P": 2.9, "O": 16.1}}, "structure": {"cell": {"a": 4.851, "c": 9.269}, "sites": [["Cs", "1a", 0, 0, 0], ["Sb", "1b", 0, 0, 0.5], ["P", "2d", "1/3", "2/3", 0.3123], ["O", "2d", "1/3", "2/3", 0.1528], ["O", "6g", 0.0551, 0.3498, 0.3745]], "relaxed_in": "r²SCAN", "starting_structure": "a measured one from the Crystallography Open Database"}, "ground_state": {"method": "r²SCAN", "program": "our DFT code", "energy_above_hull_meV_per_atom": 0, "magnetic_order": "none"}, "notes_on_the_results": {"notes": ["The basins leave out 4% of the cell, where the density is under 0.001 electrons per bohr³."]}, "run_times": {"this_property": ["Our DFT code, r²SCAN single point with Bader charges (12 atoms, 243 k-points): 17 s on 4 vCPUs (AMD EPYC)."]}}